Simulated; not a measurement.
{"step": "PH* → H* + P*", "face": "IrAl(110)", "about": "Part of a network of reactions for the thermal atomic layer deposition of IrAl on itself. The slab was cut from the crystal at rev-vdW-DF2's lattice (a = 3.006 Å), and is 6.5 Å thick, with its lowest 50% of atoms held and Al and Ir outermost. In rev-vdW-DF2 it had the lowest surface energy, by only 1 to 3%, of 8 endings of 5 low-index faces that aren't polar, each in its smallest cell, at chemical potentials midway between those of the film's equilibria with its two neighbouring solids. In rev-vdW-DF2's tests of this slab with Cl, CO and an adatom, a finer k-mesh than the energies' moved an energy of adsorption by up to 0.04 eV (2.2%), a wider cell (where the site was the same) by 0.02 eV (1.0%), and more held layers by 0.08 eV (4.1%), where the percentages are of those energies' mean size.", "method": "Plane-wave PAW DFT in our DFT code. rev-vdW-DF2 made the structures and vibrations, from starts that learned potentials proposed, and r²SCAN+rVV10, optB88-vdW and RPBE are single points on those structures. optB88-vdW is close kin to rev-vdW-DF2, so their agreement shows little, and RPBE has no dispersion, so it binds large fragments too weakly. A star marks what is adsorbed. Each fragment is alone in its cell on a clean face, where a film that grows is crowded and rough. Energies are electronic, with no zero-point energy unless they say so. The slab is Al32Ir32, with its lowest 32 atoms held, in a cell of 1.02 nm² by 22.5 Å, with a dipole correction. Its k-mesh is 2×2 shifted for structures and 3×3 for energies, which are extrapolated from a Gaussian smearing of 0.2 eV. Each energy had a search for lower electronic states. rev-vdW-DF2's also tested for a magnet, and the other methods have spin only where it found one. Wavenumbers are with the slab held still, so by the reduced mass the stretch of a bond to one of its atoms is too low, by up to about half where that atom is much the lighter. Reactants and products are each at their lowest found, and apart, from runs that aren't among those timed here. Atoms count as bonded within 1.22 times the sum of their covalent radii plus 0.1 Å, and hollows of different stacking aren't told apart.", "search": "The learned potential PET-MAD began 18 scans and 40 guesses with the bonds half made, and refined the lowest, which it also tried at 24 other places. Another learned potential climbed from 32 copies of the lowest tops. DFT tried 3 of the lowest paths, and a lower one may exist. Moves between sites and conformers are taken to be faster than the step. One calculator jumped between all these structures, which is the likely cause of any warning on its trajectory's energy.", "known_errors": ["Against 15 barriers of small molecules on Ru, Rh, Ir and NiAl, derived from measurements (three are those of functionals that match molecular beams, one of them RPBE), the mean absolute error was 0.41 eV (46% of the mean size) in rev-vdW-DF2, 0.50 (55%) in r²SCAN+rVV10, 0.35 (39%) in optB88-vdW and 0.16 (18%) in RPBE. On average rev-vdW-DF2 put the 7 from the gas 0.56 eV (77%) too low, the 5 splittings on the surface 0.29 eV (31%) too low and the 3 recombinations 0.28 eV (22%) too high. In rev-vdW-DF2, 29 differences between them of over 0.2 eV (0.87 on average) were 58% off, and 86% had the right sign. So rev-vdW-DF2 missed our pass mark (0.2 eV and 25%, with differences under 50% off and 85% right in sign). RPBE met it. Trends between faces are barely tested. No measured case had a halogen, a precursor or a large ligand, or was on Mo or a silicide.", "A random 162 steps were searched again on PET-MAD alone, about three times as hard and from another seed. In rev-vdW-DF2 its top was over 0.1 eV lower (about 14% of a typical barrier) in 24, and that much higher in 11. Only 10 of the lower ones were converged saddles that lead to the products, and those were at most 0.5 eV lower.", "As a test of the program alone, VASP made r²SCAN+rVV10 single points on the same structures for 1099 steps of smaller fragments without spin. Its barriers differed from our DFT code's by a mean 0.004 eV (0.6% of their mean size), and by at most 0.03."], "outcome": "The top is a saddle that was converged on DFT's forces, with a negative curvature along its mode. DFT relaxations from its two sides gave the structures before and after it. Those could stop at 0.05 eV/Å, so either may be a shelf and no true minimum. The saddle's mode hardly changes the reacting P–H distance, so it's mainly another motion, such as a turn, a slide or an approach to the slab.", "top_above_the_reactants_eV": {"rev-vdW-DF2": 0.51, "r²SCAN+rVV10": 0.55, "optB88-vdW": 0.49, "RPBE": 0.53, "range": "0.06 eV, 12% of their mean size (0.06 eV without RPBE)"}, "reaction_energy_eV": {"rev-vdW-DF2": -0.51, "r²SCAN+rVV10": -0.58, "optB88-vdW": -0.46, "RPBE": -0.48, "range": "0.12 eV, 24% of their mean size (0.12 eV without RPBE)", "signs": "agree"}, "rates": {"about": "By transition-state theory, at kT/h over the highest in free energy of the top and the two sides, with no tunnelling, diffusion or count of equivalent paths. Where two fragments meet, a constant is per site, and is to be multiplied by both coverages. The adsorbate's atoms vibrate harmonically on a rigid slab, with imaginary modes and those under 50 cm⁻¹ raised to that, which understates the entropy of what is loosely bound.", "°C": [200, 300, 400], "forward": {"rev-vdW-DF2_zero_point_change_to_the_top_eV": -0.04, "rev-vdW-DF2_prefactor_over_the_top_at_300_°C_per_s": "1.3e+13", "log10_rate_constant_per_s": {"rev-vdW-DF2": [8.1, 9.0, 9.7], "r²SCAN+rVV10": [7.7, 8.7, 9.4], "optB88-vdW": [8.2, 9.1, 9.8], "RPBE": [7.8, 8.8, 9.5], "range": [0.5, 0.4, 0.4], "range_without_RPBE": [0.5, 0.4, 0.4]}}, "backward": {"rev-vdW-DF2_zero_point_change_to_the_top_eV": 0.0, "rev-vdW-DF2_prefactor_over_the_top_at_300_°C_per_s": "2.3e+12", "log10_rate_constant_per_s": {"rev-vdW-DF2": [1.6, 3.5, 4.8], "r²SCAN+rVV10": [0.4, 2.5, 4.0], "optB88-vdW": [2.2, 4.0, 5.2], "RPBE": [1.6, 3.5, 4.8], "range": [1.8, 1.5, 1.2], "range_without_RPBE": [1.8, 1.5, 1.2]}}}, "in_rev-vdW-DF2": {"apart": {"PH*": "P to 1 Al and 2 Ir; H to 1 Al", "H*": "H to 1 Ir", "P*": "P to 2 Al and 2 Ir"}, "along_the_path": {"before": {"eV_against_the_top_on_the_structures_mesh": -0.3, "parting_P1–H2_Å": 1.43, "bonded": "P to 1 Al and 2 Ir"}, "top": {"eV_against_the_top_on_the_structures_mesh": 0.0, "parting_P1–H2_Å": 1.46, "bonded": "P to 1 Al and 2 Ir"}, "after": {"eV_against_the_top_on_the_structures_mesh": -0.45, "parting_P1–H2_Å": 2.56, "bonded": "P to 1 Al and 2 Ir; H to 1 Ir"}}, "at_the_top": {"bonds_to_the_slab_Å": {"P1–Ir(s)": [2.36, 2.64], "P1–Al(s)": [2.39]}, "own_bonds_Å": {"P1–H2": 1.46}, "bader_charge_e": -0.42, "bader_charges_e": {"P1": -0.07, "H2": -0.35}, "work_function_eV": {"clean": 5.22, "with_it": 5.15}, "d_band_centre_of_the_bonded_atoms_when_clean_eV": -1.69, "largest_move_of_a_slab_atom_Å": 0.16, "wavenumbers_cm-1": "439i 146 206 287 580 2072", "structure_Å": "P1 0.00 0.00 1.72; H2 -1.38 -0.26 2.10; Al(s) 1.16 -1.20 0.01; Ir(s) 0.12 1.44 -0.14; Ir(s) -1.55 -0.99 -0.17"}}, "run_times": ["a search for a fragment's poses with the learned potential PET-MAD (66 atoms): 127 s on 16 vCPUs (Intel Xeon).", "a search for a step's saddles with the learned potential PET-MAD (66 atoms): 383 s on 16 vCPUs (AMD EPYC).", "rev-vdW-DF2 search for a saddle and its ends in our DFT code, with the learned potential PET-MAD choosing the steps, 2 runs (66 atoms): 277 to 329 s each on 16 vCPUs (AMD EPYC, Intel Xeon).", "rev-vdW-DF2 relaxation of a slab in our DFT code (64 atoms): 18 s on 16 vCPUs (AMD EPYC).", "rev-vdW-DF2 single point on a slab in our DFT code, with a search for lower electronic states, 3 runs (64 to 66 atoms): 18 to 262 s each on 16 vCPUs (AMD EPYC).", "r²SCAN+rVV10 single point on a slab in our DFT code, with a search for lower electronic states, 2 runs (64 to 66 atoms): 67 to 77 s each on 16 vCPUs (AMD EPYC).", "optB88-vdW single point on a slab in our DFT code, with a search for lower electronic states, 2 runs (64 to 66 atoms): 24 to 40 s each on 16 vCPUs (AMD EPYC, Intel Xeon).", "RPBE single point on a slab in our DFT code, with a search for lower electronic states, 2 runs (64 to 66 atoms): 18 to 21 s each on 16 vCPUs (AMD EPYC).", "searches for saddles and their ends with a learned potential, and not DFT (66 atoms): 4 s on one shared H100.", "rev-vdW-DF2 force constants of an adsorbate by finite differences in our DFT code (66 atoms): 106 s on 16 vCPUs (AMD EPYC)."]}